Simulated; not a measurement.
{"formula": "AlN", "space_group": "P6_3mc", "property": "point defect", "of": {"defect": "Au on Al's site"}, "method": {"name": "DD-RSH-CAM supercell at one k-point, with the atoms relaxed from where r²SCAN left them after a search in PBEsol, and corrected for its size, with r²SCAN's changes of energy in a larger supercell of 156 atoms", "program": "VASP 6.6.1, with our DFT code for the band gap and the permittivities, and pydefect 0.10.1 for the correction", "known_error": "Only four levels of V to Ni in semiconductors were checked, which were 0.5 eV from measured ones on average and up to 1.2; those tests had no larger supercell, no relaxation in the hybrid and no 4d or 5d guest. This method failed a later check on impurities of many sorts, though it would have passed without the cases in Ge. It missed 6 of 24 measured levels, and we allowed at most a fifth. With each missed one put at a band edge, it was off by 19% of the gap on average, and a guess of mid-gap by 28%. That leaves out 82 more, which it hadn't settled or hadn't been run for. Of the 17 in hosts other than Ge it missed 3, and was off by 14%, against that guess's 25%."}, "notes": ["Charges from +4 to −4 were calculated, in a supercell of 64 atoms whose images lie 9.6 Å apart. There, at one mean-value k-point, away from Γ, VASP relaxed 40 defect structures with PBEsol, and then, with r²SCAN, the best at each charge that the defect held. A relaxation stops, often at its first step in the second functional, once it is predicted to gain under 4 meV more in the first or 8 meV in the second, and that gain is counted. One that runs out of steps may have up to 50 meV left. The size correction (after Kumagai and Oba) uses a static permittivity of 7.7 to 9.1 by axis.", "Where Au has a partly filled d or f shell, its levels are less sure, since its starting structures and spins come from semilocal functionals, and a hybrid too can misplace such a shell.", "Each charge's spin was chosen at a k-point that splits degenerate levels, and in PBEsol unless another came close there, so a higher one may be the true one. An electron that might trap itself beside it wasn't sought. Only the nearest neighbours are listed, so longer bonds may be left out.", "Spin–orbit coupling is left out, though it is strong in the 5d shell of Au, so any level or spin that involves that shell is less sure.", "The remaining notes are on the crystal's structure and ground state.", "The gap in r²SCAN is typically 20 to 30% too narrow, by our tests."], "caution": "The crystal's structure or ground state is in some doubt; see the notes after the results.", "values": {"host_band_gap_eV": 6.47, "stable_charges": [2, 1, 0, -1, -2], "transition_levels": [{"charges": "+2/+1", "above_valence_band_eV": 0.34, "below_conduction_band_eV": 6.13}, {"charges": "+1/0", "above_valence_band_eV": 1.84, "below_conduction_band_eV": 4.63}, {"charges": "0/-1", "above_valence_band_eV": 2.55, "below_conduction_band_eV": 3.92}, {"charges": "-1/-2", "above_valence_band_eV": 3.34, "below_conduction_band_eV": 3.13}], "capture_of_a_carrier": {"charge_before": -2, "captures": "hole", "zero_phonon_line_eV": 3.34, "relaxation_energy_eV": 0.63, "mean_phonon_energy_meV": 71, "huang_rhys_factor": 8.8, "classical_barrier_to_nonradiative_capture_eV": 2.91, "emission_peak_if_radiative_eV": 2.71, "emission_width_at_300_K_eV": 0.53}}, "structure": {"cell": {"a": 3.107, "c": 4.979}, "sites": [["Al", "2b", "1/3", "2/3", 0], ["N", "2b", "1/3", "2/3", 0.3816]], "relaxed_in": "r²SCAN", "starting_structure": "a measured one from the Crystallography Open Database"}, "ground_state": {"method": "r²SCAN", "program": "our DFT code", "energy_above_hull_meV_per_atom": 0, "magnetic_order": "none"}, "notes_on_the_results": {"notes": ["VASP then relaxed the perfect cell and nine of the defect's structures in DD-RSH-CAM, on the same lattice. The perfect cell's atoms hardly moved. The valence-band top is the perfect cell's highest level, moved by r²SCAN's step from its k-point to the true top, and the gap of 6.5 eV is DD-RSH-CAM's by our DFT code. DD-RSH-CAM's share of exact exchange falls from 100% at short range to 24% at long range, which is the inverse of the crystal's electronic permittivity, and is half way between at 0.3 Å.", "With r²SCAN, VASP also relaxed the states that are stable or nearly so in a larger supercell, of 156 atoms whose images lie 12.3 Å apart, and corrected them likewise. That changed their energies by −0.09 eV at +2, −0.02 eV at +1, +0.02 eV at 0, −0.01 eV at −1 and 0.00 eV at −2. DD-RSH-CAM wasn't run in that cell, and its energies at those charges are given the same changes.", "As the Fermi level rises through the gap, the defect's charge goes from +2 to +1, then 0, then −1, then −2. (+2/+1) lies 0.34 eV above the valence-band top and 6.13 eV below the conduction-band bottom. (+1/0) lies 1.84 eV above the valence-band top and 4.63 eV below the conduction-band bottom. (0/−1) lies 2.55 eV above the valence-band top and 3.92 eV below the conduction-band bottom. (−1/−2) lies 3.34 eV above the valence-band top and 3.13 eV below the conduction-band bottom.", "Counting from the valence-band top, the study from r²SCAN's energies, in HSE06's gap of 5.6 eV, has (+2/+1) at 0.32 eV; (+1/0) at 1.44 eV; (0/−1) at 2.22 eV; (−1/−2) at 2.99 eV. That puts (+2/+1) 5.28 eV, (+1/0) 4.16 eV, (0/−1) 3.38 eV and (−1/−2) 2.61 eV below HSE06's conduction-band bottom.", "At a charge of 0, with two unpaired electrons and 84% of the atoms' spin on one Au and three N, it has 4 N at 2.12 to 2.19 Å, where Al had 4 N at 1.89 Å. At a charge of −1, with one unpaired electron and 71% of the atoms' spin on one Au and one N, it has 4 N at 2.16 to 2.23 Å, where Al had 4 N at 1.89 Å. At a charge of +1, with three unpaired electrons and 87% of the atoms' spin on one Au and four N, it has 4 N at 2.13 Å, where Al had 4 N at 1.89 Å. At a charge of −2, it has 4 N at 2.22 to 2.29 Å, where Al had 4 N at 1.89 Å. At a charge of +2, with two unpaired electrons and 81% of the atoms' spin on three N and one Au, it has 4 N at 2.04 to 2.12 Å, where Al had 4 N at 1.89 Å.", "At a charge of −4 it can rearrange, but the best such structure that was found misses being stable by 0.64 eV where it comes nearest: it has 4 N at 2.33 to 2.75 Å and 3 Al at 2.64 to 2.67 Å, where Al had 4 N at 1.89 Å, and lies 0.4 Å off the site, and one N atom has moved 1.2 Å away from the defect's site.", "The defect's own relaxation in DD-RSH-CAM gained 0.10 eV at +4, 0.06 eV at +3, 0.02 eV at +2, 0.01 eV at +1, 0.01 eV at 0, 0.01 eV at −1, 0.02 eV at −2, 0.01 eV at −3 and 0.02 eV at −4.", "At a charge of −2 the defect can capture a hole from the valence-band top, which frees 3.34 eV. The atoms then move, by 2.7 amu^½ Å in mass-weighted distance, and give 0.63 eV to phonons, so the emission peaks at 2.71 eV. Of that relaxation, 0.25 eV is the correction for the cell's size, mostly for the ions' polarisation beyond it. The motion and its forces are only those within the cell. By the forces that set off that motion, the phonons' mean energy is 71 meV, and so the Huang–Rhys factor is 8.8. That makes the band 0.50 eV wide at half its height in the cold, and 0.53 eV at 300 K. The two states' parabolas cross 2.9 eV up, which is the classical barrier to capture without light. Any error in DD-RSH-CAM's gap passes into these energies. Stiff modes rule the phonons' mean energy, so the Huang–Rhys factor is a lower bound. This isn't the light of a transition within Au's own d or f shells, which wasn't calculated. This hybrid's light wasn't checked against measurement.", "The functionals r²SCAN, HSE06 and DD-RSH-CAM agree that this defect can turn positive (a donor level) or negative (an acceptor level), but not on its charges: in r²SCAN and DD-RSH-CAM it is stable at a charge of +2, +1, 0, −1 and −2; in HSE06 at +1, 0, −1 and −2. A level counts here however deep it is, and needn't dope the crystal. Of the levels that can be compared, (+1/0) differs most: r²SCAN, HSE06 and DD-RSH-CAM put it 26%, 21% and 28% of the way up their gaps, and differ by 7% of the gap. These results aren't independent: each hybrid starts from r²SCAN's structures and spins and tries no other charge, and r²SCAN takes HSE06's band edges.", "Across a series of dopants on Al's site in this crystal, r²SCAN, HSE06 and DD-RSH-CAM mostly agree on the trend of the levels that all three give as values. Among 11 dopants, 52 pairs of those levels have the same charges and lie at least 5% of the gap apart in some functional, and all three put 49 of these pairs in the same order. That leaves out any level that one of them doesn't settle, on which they may agree less. On whether a dopant can turn positive, negative, both or neither anywhere in the gap, they agree for 10 of the 13 whose stable charges all three give.", "The remaining notes are on the crystal's structure and ground state.", "Only estimates put some other structures of this formula higher, so one may still be lower. They rest partly on a stored DFT result in our DFT code's r²SCAN, and partly on structures that a learned potential relaxed, and DFT didn't."]}, "run_times": {"this_property": ["Our DFT code, r²SCAN DFPT permittivity and Born charges with their ground state (4 atoms, 320 k-points, further k-points of its own for the field's response): 12 s on 4 vCPUs (Intel Xeon).", "Our DFT code, RPA@r²SCAN dielectric matrix at one q-point with its ground state (4 atoms, 18 k-points, 374 empty bands, 150 eV screening cutoff): 3 s on 4 vCPUs (AMD EPYC).", "Our DFT code, DD-RSH-CAM single point (4 atoms, 144 k-points): 3 s on 16 vCPUs (AMD EPYC).", "Our DFT code, r²SCAN single point (4 atoms, 320 k-points): 4 s on 4 vCPUs (AMD EPYC).", "Our DFT code, HSE06 single point (4 atoms, 144 k-points): 3 s on 16 vCPUs (AMD EPYC).", "Our DFT code, r²SCAN single point with band energies (4 atoms, 600 k-points, bands at 4 k-points): 4 s on 4 vCPUs (AMD EPYC).", "Our DFT code, r²SCAN DFPT Γ-point phonons, permittivity and Born charges with their ground state (4 atoms, 320 k-points, further k-points of its own for the field's response): 8 s on 4 vCPUs (Intel Xeon).", "pydefect, finite-size charge corrections, 57 runs: 1 to 3 s each on 4 vCPUs (AMD EPYC), summing to 2.2 min.", "Its runs, timed or not, include those on the perfect crystal, and the semilocal search for the defect's structures."]}}